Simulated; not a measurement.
{"formula": "Cu2InSn", "space_group": "Amm2", "property": "relaxed structure and formation energy", "method": {"name": "r²SCAN", "program": "dft", "known_error": "On alloys and other crystals with few anions or none in our tests, it missed measured formation enthalpies by 0.05 eV per atom and volumes by 1.5% on average. Its competing phases and elements may have used any of our builds. Put on one zero, their energies agreed within 0.13 meV per atom in nine of ten, but about one magnetic run in fifty ended in another state."}, "notes": ["A learned potential took the relaxation's first steps, and DFT finished it. No distortion of lower symmetry was looked for, except any that an order of spins or orbitals brings, so the crystal may be unstable against one.", "The values with spin–orbit coupling rest on a further run, with no atom moved. All the others leave it out.", "The hull is built from a list of measured and predicted phases of these elements, in the same method. Most of those were relaxed by a learned potential and then loosely by DFT, which in a few left the potential's cell as it was.", "In our tests the cohesive energies of 22 transition metals missed by 0.4 eV per atom on average, and a compound carries its elements' errors in proportion.", "The states at the Fermi level are averaged over about 0.1 eV.", "A label such as Cu1 counts that element's sites, in the structure's order.", "The formation energy is relative to fcc Cu, tetragonal In and grey Sn.", "r²SCAN puts grey tin, the reference for Sn, about 0.1 eV per atom too far below white tin, the metal (against the real difference in Mehl et al., arXiv:2010.07168). So a metal's formation energy can be about 0.1 eV too high for each Sn atom, as our fit to measured intermetallics also finds, with a wide scatter. That changes its energy above the hull only where elemental Sn is a competing phase."], "structure": {"cell": {"a": 4.095, "b": 3.614, "c": 9.61}, "sites": [["Cu", "2a", 0, 0, 0], ["Cu", "2b", 0.5, 0, 0.1512], ["In", "2a", 0, 0, 0.7203], ["Sn", "2b", 0.5, 0, 0.4319]], "relaxed_in": "r²SCAN", "before_relaxation": {"source": "a calculated one from the Alexandria database", "space_group": "Amm2", "cell": {"a": 4.177, "b": 3.574, "c": 9.874}, "sites": [["Cu", "2a", 0, 0, 0], ["Cu", "2b", 0.5, 0, 0.15], ["In", "2a", 0, 0, 0.7213], ["Sn", "2b", 0.5, 0, 0.429]]}}, "values": {"formation_energy_eV_per_atom": 0.048, "energy_above_hull_meV_per_atom": 79, "cohesive_energy_eV_per_atom": 3.31, "band_gap_eV": 0.0, "states_at_fermi_level_per_eV_per_atom": 0.3, "unenhanced_sommerfeld_coefficient_mJ_per_K2_per_mol_of_atoms": 0.7, "density_g_per_cm3": 8.42, "volume_Å3_per_atom": 17.78, "magnetic_order": "none", "formation_energy_with_spin_orbit_eV_per_atom": 0.05, "band_gap_with_spin_orbit_eV": 0.0, "states_at_fermi_level_with_spin_orbit_per_eV_per_atom": 0.3, "dimensions_of_bonding": 3, "is_polar": true, "nearest_neighbours_Å": {"Cu–Cu": 2.51, "Cu–In": 2.69, "Cu–Sn": 2.7}, "neighbours": {"Cu1": "2 Cu at 2.51 Å, 3 In (1 at 2.69 and 2 at 2.78 Å) and 4 Sn at 2.81 Å", "Cu2": "2 Cu at 2.51 Å, 3 Sn (1 at 2.70 and 2 at 2.78 Å) and 4 In at 2.81 Å", "In": "7 Cu (1 at 2.69, 2 at 2.78 and 4 at 2.81 Å) and 6 Sn (4 at 3.40 and 2 at 3.45 Å)", "Sn": "7 Cu (1 at 2.70, 2 at 2.78 and 4 at 2.81 Å) and 6 In (4 at 3.40 and 2 at 3.45 Å)"}, "shortest_distances_of_other_pairs_Å": {"In–In": 3.61, "Sn–Sn": 3.61}, "lowest_mixture_of_other_formulas": [{"formula": "Cu7In3", "space_group": "P-1", "share_of_atoms": 0.526, "formation_energy_eV_per_atom": -0.038, "structure_is_from": "the Materials Project"}, {"formula": "Sn", "share_of_atoms": 0.25}, {"formula": "Cu10In7", "space_group": "C2/m", "share_of_atoms": 0.224, "formation_energy_eV_per_atom": -0.051, "structure_is_from": "the Materials Project"}], "energy_above_that_mixture_meV_per_atom": 79}, "notes_on_the_results": {"notes": ["Another structure of this formula, one from Alexandria in space group Pmmn, lies 51 meV per atom below the crystal. That structure has a formation energy of −0.003 eV per atom and 18.5 Å³ per atom, and is listed with 8 atoms in its primitive cell. On its own mesh of k-points, that structure's gap is zero in r²SCAN.", "No lower state came from starting with parallel spins."]}, "run_times": {"relaxation_and_ground_state": ["The learned potential PET-MAD, first guess at the structure, which DFT may not use (4 atoms): 10 s on 4 vCPUs (AMD EPYC).", "r²SCAN single point, 4 runs (4 atoms): from 7 s (144 k-points, spin-polarised) to 14 s (480 k-points, spin-polarised, light settings) on 4 vCPUs (Intel Xeon), summing to 38 s.", "r²SCAN relaxation (4 atoms, 480 k-points, 8 steps): 18 s on 4 vCPUs (Intel Xeon).", "r²SCAN relaxation (4 atoms, 2,940 k-points, 6 steps): 34 s on 16 vCPUs (Intel Xeon).", "r²SCAN single point with band energies (4 atoms, 672 k-points, bands at 481 k-points): 17 s on 4 vCPUs (Intel Xeon).", "r²SCAN single point with density of states (4 atoms, 1,944 k-points): 22 s on 4 vCPUs (Intel Xeon).", "r²SCAN+SOC single point with density of states (4 atoms, 1,944 k-points): 33 s on 16 vCPUs (Intel Xeon).", "Together these used 25 vCPU-minutes."]}}